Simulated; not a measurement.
{"formula": "AuAlO2", "space_group": "P6_3/mmc", "property": "relaxed structure and formation energy", "method": {"name": "r²SCAN", "program": "dft", "known_error": "On oxides and halides in our tests, it missed measured formation enthalpies by 0.07 eV per atom and volumes by 1% on average. Its competing phases and elements may have used any of our builds. Put on one zero, their energies agreed within 0.13 meV per atom in nine of ten, but about one magnetic run in fifty ended in another state."}, "notes": ["A learned potential took the relaxation's first steps, and DFT finished it. No distortion of lower symmetry was looked for, except any that an order of spins or orbitals brings, so the crystal may be unstable against one.", "The values with spin–orbit coupling rest on a further run, with no atom moved. All the others leave it out.", "The hull is built from a list of measured and predicted phases of these elements, in the same method. Most of those were relaxed by a learned potential and then loosely by DFT, which in a few left the potential's cell as it was.", "In our tests the cohesive energies of 22 transition metals missed by 0.4 eV per atom on average, and a compound carries its elements' errors in proportion.", "The formation energy is relative to fcc Au, fcc Al and O₂ molecules."], "caution": "Some of these results are doubtful; see the notes after them.", "structure": {"cell": {"a": 2.9, "c": 12.225}, "sites": [["Au", "2c", "1/3", "2/3", 0.25], ["Al", "2a", 0, 0, 0], ["O", "4f", "1/3", "2/3", 0.0771]], "relaxed_in": "r²SCAN", "before_relaxation": {"source": "a calculated one from the Materials Project", "space_group": "P6_3/mmc", "cell": {"a": 2.898, "c": 12.218}, "sites": [["Au", "2c", "1/3", "2/3", 0.25], ["Al", "2a", 0, 0, 0], ["O", "4f", "1/3", "2/3", 0.077]]}}, "values": {"formation_energy_eV_per_atom": -2.083, "energy_above_hull_meV_per_atom": 15, "cohesive_energy_eV_per_atom": 5.26, "band_gap_eV": 0.99, "gap_is_direct": false, "least_direct_gap_eV": 2.15, "density_g_per_cm3": 9.55, "volume_Å3_per_atom": 11.13, "magnetic_order": "none", "formation_energy_with_spin_orbit_eV_per_atom": -2.082, "band_gap_with_spin_orbit_eV": 0.93, "least_direct_gap_with_spin_orbit_eV": 1.88, "dimensions_of_bonding": 3, "is_polar": false, "nearest_neighbours_Å": {"Al–O": 1.92, "Au–O": 2.11}, "neighbours": {"Au": "2 O at 2.11 Å (180° apart) and 6 Au at 2.90 Å", "Al": "6 O at 1.92 Å [AlO₆ octahedron, angles 82 to 98°]", "O": "3 Al at 1.92 Å and 1 Au at 2.11 Å"}, "shortest_distances_of_other_pairs_Å": {"Al–Al": 2.9, "Au–Al": 3.48}, "lowest_mixture_of_other_formulas": [{"formula": "Al2O3", "space_group": "R-3c", "share_of_atoms": 0.625, "formation_energy_eV_per_atom": -3.308, "structure_is_from": "the Materials Project"}, {"formula": "Au2O3", "space_group": "Fdd2", "share_of_atoms": 0.208, "formation_energy_eV_per_atom": -0.144, "structure_is_from": "the Materials Project"}, {"formula": "Au", "share_of_atoms": 0.167}], "energy_above_that_mixture_meV_per_atom": 15}, "notes_on_the_results": {"notes": ["Through its 6 O, Al shares edges with 6 Al. That count leaves out Au.", "Another structure of this formula, one built by analogy in space group R-3m, is level with the crystal, and has nearly the same volume.", "The relaxed crystal is itself among the listed phases, one from the Materials Project, and the Materials Project or the COD lists a sample in its space group.", "No moments survive from a start with parallel spins.", "The band gap is indirect, from M to Γ. The least direct gap lies at a point near k = (0.47, 0, 0). Here k is in the reciprocal axes of the conventional cell.", "In our tests on compounds of Rh, Ir, Pd, Pt or Au with oxygen or a halogen, so narrow a gap in r²SCAN was typically 45 to 65% narrower than HSE06's, which may itself be too wide."]}, "run_times": {"relaxation_and_ground_state": ["The learned potential PET-MAD, first guess at the structure, which DFT may not use (8 atoms): 11 s on 4 vCPUs (AMD EPYC).", "r²SCAN single point, 4 runs (8 atoms): from 6 s (98 k-points) to 10 s (507 k-points) on 4 vCPUs (AMD EPYC), summing to 31 s.", "r²SCAN relaxation (8 atoms, 300 k-points, 4 steps): 10 s on 4 vCPUs (AMD EPYC).", "r²SCAN single point with band energies, 4 runs (8 atoms, 128 k-points): from 7 s (bands at 9 k-points) to 9 s (bands at 79 k-points) on 4 vCPUs (AMD EPYC), summing to 31 s.", "r²SCAN+SOC single point with band energies (8 atoms, 98 k-points, bands at 10 k-points): 10 s on 4 vCPUs (AMD EPYC).", "Together these used 6.2 vCPU-minutes."]}}